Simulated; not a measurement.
{"formula": "K3USi2O8", "space_group": "P-3m1", "property": "Bader charges", "method": {"name": "r²SCAN+U (U = 1 eV on uranium), with Bader's analysis of the density", "program": "our DFT code", "known_error": "In our tests on over 100 crystals, our DFT code's and VASP's mean charges of an element differed by 0.01 e in the median, and by about 0.3 e at most, in perchlorates, where our DFT code's match a calculation with all the electrons."}, "notes": ["Sites are numbered by element in the order of the structure's list, and are given only where an element's atoms differ by 0.05 e or more.", "A Bader charge is not an oxidation state: in a salt it's usually smaller, and in an alloy it also counts how the atoms share the space.", "Our own script averages the atoms' charges, and gives any maximum of the density on a bond between two like atoms of a non-metal or metalloid to those atoms.", "The values leave out spin–orbit coupling.", "The remaining notes are on the crystal's structure and ground state.", "The ground state's moments on uranium are the spins alone, without the orbital moments that spin–orbit coupling brings. The real moments on uranium, and their order, may be quite different, or they may vanish.", "In our tests on UO₂, CeO₂ and CeF₃, the gap in r²SCAN+U was about 1 to 3 eV too narrow (against the measured gaps in Chen and Kaltsoyannis, J. Phys. Chem. C 126, 11426, 2022; Lukens et al., Chemical Science, 2023; and Itoh et al., Journal of Luminescence, 2009).", "With spin–orbit coupling a gap in r²SCAN+U is usually too narrow, so it needn't be nearer the real one than the gap without.", "r²SCAN+U can choose the wrong magnetic order, or give one to a crystal that really has none."], "caution": "The crystal's structure or ground state is in some doubt; see the notes after the results.", "structure": {"cell": {"a": 5.652, "c": 8.05}, "sites": [["K", "1a", 0, 0, 0], ["K", "2d", "1/3", "2/3", 0.2384], ["U", "1b", 0, 0, 0.5], ["Si", "2d", "1/3", "2/3", 0.7348], ["O", "2d", "1/3", "2/3", 0.9297], ["O", "6i", 0.1768, 0.8232, 0.6574]], "relaxed_in": "r²SCAN+U (U = 1 eV on uranium)", "starting_structure": "a calculated one from the Alexandria database"}, "values": {"mean_charges_e": {"K": 0.87, "U": 2.96, "Si": 3.3, "O": -1.52}, "charges_of_unlike_sites_e": {"O1": -1.62, "O2": -1.49}, "mean_basin_volumes_Å3": {"K": 20.4, "U": 15.3, "Si": 2.8, "O": 17.6}}, "ground_state": {"method": "r²SCAN+U", "program": "our DFT code", "energy_above_hull_meV_per_atom": 48, "magnetic_order": "ferromagnetic", "kind_of_order_is_decided_in_this_method": false}, "notes_on_the_results": {"notes": ["The remaining notes are on the crystal's structure and ground state.", "The magnetic order is undecided, since the lowest states are too close to rank with confidence.", "The gap depends on the order: in r²SCAN+U and on the same k-points, another state, with opposed spins and no net moment, has a gap that is 0.06 eV wider."]}, "run_times": {"this_property": ["Our DFT code, r²SCAN+U single point with Bader charges (14 atoms, 288 k-points, spin-polarised): 26 s on 16 vCPUs (Intel Xeon)."]}}